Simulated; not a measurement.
{"formula": "Bi4As2S3", "space_group": "P-3m1", "property": "band gap under pressure", "method": {"name": "r²SCAN+rVV10, from cells of slightly less and more volume with the shape and atoms relaxed, at 0 K", "program": "dft", "known_error": "In our tests of r²SCAN on nine mostly stiff crystals without moments, the gap's dE/d ln V was on average 1.0 eV from the measured one and its dE/dP 7 meV per GPa, though a soft crystal's error per GPa can be many times that."}, "notes": ["Its molecules, chains or layers are only weakly bound to one another, so the modulus, and any slope per GPa, is rough.", "The remaining notes are on the crystal's structure and ground state.", "Without spin–orbit coupling, the gap in r²SCAN+rVV10 of a compound of Pb, Bi or Po can be far wider than the real one, as it is in PbTe and Bi₂Te₃.", "With spin–orbit coupling a gap in r²SCAN+rVV10 is usually too narrow, so it needn't be nearer the real one than the gap without."], "caution": "Some of these results are doubtful; see the notes after them.", "values": {"gap_slope_with_pressure_meV_per_GPa": -6.2, "gap_slope_with_log_volume_eV": 0.25, "least_direct_gap_slope_with_log_volume_eV": 4.65, "hydrostatic_bulk_modulus_GPa": 40.0}, "structure": {"cell": {"a": 4.109, "c": 16.239}, "sites": [["Bi", "2c", 0, 0, 0.3339], ["Bi", "2d", "1/3", "2/3", 0.1126], ["As", "2d", "1/3", "2/3", 0.7887], ["S", "1a", 0, 0, 0], ["S", "2d", "1/3", "2/3", 0.4179]], "relaxed_in": "r²SCAN+rVV10", "starting_structure": "a calculated one from the Alexandria database"}, "ground_state": {"method": "r²SCAN+rVV10", "program": "dft", "energy_above_hull_meV_per_atom": 60, "band_gap_eV": 0.78, "band_gap_with_spin_orbit_eV": 0.0, "magnetic_order": "none"}, "notes_on_the_results": {"notes": ["With 2% less and more volume (steps of 0.02 in ln V), and the shape and atoms relaxed, the pressure changes by +0.91 and −0.69 GPa, which is a bulk modulus of 40.0 GPa. Each 1% of volume changes a by 0.17% and c by 0.66%.", "The r²SCAN+rVV10 gap changes by −8 meV when squeezed and by +1 meV when stretched, so dE/d ln V is 0.25 eV and dE/dP is −6.2 meV per GPa. The two sides differ, so that slope is rough.", "The least direct gap changes by −103 meV when squeezed and by +83 meV when stretched, so its dE/d ln V is 4.65 eV and its dE/dP is −116.4 meV per GPa.", "A slope of under 1 eV in the volume is within the method's error, so even its sign is unsure.", "Spin–orbit coupling closes the gap in r²SCAN+rVV10, so these values, which leave it out, may be far off.", "The remaining notes are on the crystal's structure and ground state.", "The crystal's relaxation moved far from the starting structure."]}, "run_times": {"this_property": ["r²SCAN+rVV10 relaxation in a fixed cell, 7 runs (9 atoms, 225 k-points): from 7 s (3 steps) to 14 s (5 steps) on 16 vCPUs (AMD EPYC), summing to 76 s.", "r²SCAN+rVV10 single point with band energies, 3 runs (9 atoms, 144 k-points, bands at 28 k-points): 11 to 12 s each on 4 vCPUs (AMD EPYC), summing to 35 s.", "Together these used 23 vCPU-minutes."]}}